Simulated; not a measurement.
{"formula": "ScPtGa", "space_group": "Pnma", "property": "optical response and colour of a metal", "method": {"name": "r²SCAN", "program": "dft", "known_error": "In our tests on 21 metals, its reflectance near 633 nm missed the measured one by 4 percentage points in the median, but by 19 to 28 in copper, TiN and AuAl₂, and in an earlier test by 38 in VN."}, "notes": ["The spectrum is that of independent particles, without local fields or spin–orbit coupling. The free electrons' damping isn't calculated, but taken as 0.1 eV. The transitions between bands are smeared by 0.1 eV, and their lifetimes, which would smooth peaks and dips, are left out.", "A reflectance is a flat surface's at normal incidence, and the colour is that of its mirror reflection in daylight. They and ε are means over polarisations. The film is free-standing and has that mean ε, and the sunlight is AM1.5G. The sphere is far smaller than the wavelength, and a value for a range is a mean over photon energy. The dip is the lowest clear local minimum from 390 to 750 nm, and its place is only rough.", "The lowest plasmon is taken as the first energy at which ε₁ rises through zero with an ε₂ under 2, or under 5 if that zero is sharp. The strongest peak of energy loss can lie far higher. Over 8 eV ε₁ often grazes zero, so the plasmon can be many eV wide, and another zero could have counted. Its energy hasn't been tested against measurement."], "structure": {"cell": {"a": 6.357, "b": 4.335, "c": 7.514}, "sites": [["Sc", "4c", 0.0094, 0.25, 0.2082], ["Pt", "4c", 0.2681, 0.25, 0.9081], ["Ga", "4c", 0.1874, 0.25, 0.5789]], "relaxed_in": "r²SCAN", "starting_structure": "a calculated one from the Materials Project"}, "values": {"unscreened_plasma_energy_of_free_electrons_eV": 4.68, "least_unscreened_plasma_energy_over_polarisations_eV": 3.72, "polarisation_of_plasmon_and_onset": "along a", "lowest_plasmon_eV": 13.39, "interband_onset_eV": null, "reflectance_percent": {"450 nm": 45, "550 nm": 43, "633 nm": 45, "650 nm": 46}, "permittivity_at_633_nm": {"ε1": 1.1, "ε2": 13}, "dip_in_reflectance": {"wavelength_nm": 400, "reflectance_percent": 43}, "interband_ε2": {"0.5 eV": 62, "0.75 eV": 44, "1 eV": 27, "1.25 eV": 17, "1.5 eV": 14, "2 eV": 13, "3 eV": 12, "5 eV": 9.1}, "colour_CIELAB": {"L*": 72, "a*": 2, "b*": 0, "C*": 2}, "sunlight_absorbed_by_an_opaque_piece_percent": 43, "daylight_through_a_10_nm_film_percent": 33, "width_of_hyperbolic_range_eV": 0.0, "absorption_of_a_small_sphere_in_water_um2_per_um3": {"400 to 700 nm": 17, "700 to 1350 nm": 7.5}, "mean_interband_ε2_from_800_to_2500_nm": 30}, "ground_state": {"method": "r²SCAN", "program": "dft", "energy_above_hull_meV_per_atom": 0, "magnetic_order": "none"}, "notes_on_the_results": {"notes": ["The free electrons' plasma energy is 4.68 eV (5.5 along a, 4.6 along b and 3.7 along c). The plasmon is given for light polarised along a, where the crystal conducts best. That polarisation's ε₁ first rises through zero at 2.06 eV, but with an ε₂ of 11 that is too damped to count as a plasmon. The lowest zero that is sharp, or has little loss, is the plasmon at 13.39 eV.", "For light polarised along a, the ε₂ of the transitions between bands is already over 1 at 0.3 eV, the lowest energy that is looked at, so no onset is given. A clear window, in which it stays under 1 just above the plasmon, is looked for only where the plasmon lies under 5 eV.", "At 633 nm, by axis, ε is −1.0 + 11i along a, 0.68 + 11i along b and 3.7 + 17i along c. Depending on the polarisation, it reflects 46% along a, 42% along b and 48% along c, a contrast of 6 points.", "The absorption of a small sphere of it in water has no strong, clear peak between 0.5 and 5 eV, but rises to 59 μm² per μm³ by 5 eV. The sphere's plasmon needs ε₁ near −3.5 and a small ε₂.", "From 3.44 eV to 4.55 eV, ε₁ is negative for one polarisation and positive for another, and that is the widest of several such stretches. But to count as hyperbolic it has to be larger in size than ε₂ in both, and no such range is 0.05 eV wide. Within that stretch it comes nearest at 3.66 eV, where ε is −2.6 + 13i along a, 2.7 + 13i along b and −0.03 + 12i along c."]}, "run_times": {"this_property": ["r²SCAN single point with independent-particle optics (12 atoms, 280 k-points, 102 empty bands): 51 min on 4 vCPUs (AMD EPYC)."]}}